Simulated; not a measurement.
{"title": "Ge dissolved in Mo₃Al", "series": ["Ge in intermetallic compounds, on a host atom's site", "Guests in Mo₃Al, on the Al site", "Guests in Mo₃Al, on the Mo site"], "method": "Plane-wave PAW DFT in our DFT code, in a neutral periodic cell of the ideal crystal, of fixed size, at 0 K, with no zero-point energy or spin–orbit coupling. The learned potential PET-MAD-S 1.6 proposed starting structures, and gives none of the values. r²SCAN relaxed them with quicker settings: a 2×2×2 k-mesh, a smearing of 0.2 eV, coarser grids, larger cores for a host's late metals, and plane waves that fade out around 390 eV. r²SCAN's energies are single points at those structures, on a 5×5×5 mesh (interpolated from a coarser one) with that cutoff at 450 eV and a search for lower electronic and magnetic states, and are extrapolated from a smearing of 0.1 eV to none. PBEsol, RPBE and optB86b-vdW gave single points on the coarse mesh, with spin only where r²SCAN has moments and with those structures stretched to each one's own lattice, and take r²SCAN's correction for the mesh.", "definitions": "A solution energy is that of putting one guest atom in the crystal, and is positive where that costs energy. The guest comes from diamond-cubic Ge. A removed host atom goes to a reservoir at either of two limits. Each is where the host meets that pure element (body-centred cubic Mo; face-centred cubic Al) or, if that comes first, where the other element's vacancies cost nothing. Each method has its own limits, which are named as in r²SCAN. These are outer bounds, which ignore antisites, the host's other compounds and any that the guest would form. A relaxation volume is by how much the defect would swell a free crystal, from the cell's pressure. The strain energy is roughly what that swelling would take off the solution energy, and hasn't been taken off. A route's highest saddle includes the making of any vacancy, and so is its activation energy in equilibrium, along its easiest direction. Routes and sites that aren't listed aren't compared, and may be lower.", "known_errors": "These solution energies haven't been checked against measurements. In compounds, activation energies were on average 51% off the measured ones, and 9 of 10 were too high. That misses our mark for the values. In tests, a final mesh 1.6 times as dense moved 9 solution energies by 0.03 eV on average (0.9% of their size, and 0.06 eV at most). Cells of twice the size moved 15 solution energies by 0.05 eV on average (1.4% of their size, and 0.19 eV at most). VASP in our DFT code's place moved 9 solution energies by 0.01 eV on average (0.3% of their size, and 0.03 eV at most).", "doubts": ["Some of these results are doubtful; see the notes after them."], "host": {"name": "Mo₃Al", "structure": "Cr₃Si type (A15)", "space_group": "Pm-3n (223)", "r²SCAN lattice constants, Å": [4.947, 4.947, 4.947], "r²SCAN bulk modulus, GPa": 235, "supercell": "128 sites, at least 13.99 Å from their images", "formation energy, eV per atom": {"r²SCAN": -0.26, "PBEsol": -0.24, "RPBE": -0.23, "optB86b-vdW": -0.23}, "r²SCAN mean Bader charges, e": {"Mo": -0.39, "Al": 1.18}, "r²SCAN chemical potentials, in eV from the pure elements'": {"Mo-rich": {"Mo": 0.0, "Al": -1.03}, "Al-rich": {"Mo": -0.34, "Al": 0.0}}}, "sites": {"on the Mo site": {"solution energy, eV": {"against pure Mo": {"r²SCAN": 1.68, "PBEsol": 1.47, "RPBE": 1.56, "optB86b-vdW": 1.57}, "Mo-rich": {"r²SCAN": 1.68, "PBEsol": 1.47, "RPBE": 1.56, "optB86b-vdW": 1.57}, "Al-rich": {"r²SCAN": 1.34, "PBEsol": 1.16, "RPBE": 1.26, "optB86b-vdW": 1.26}}, "agreement": "r²SCAN, PBEsol, RPBE and optB86b-vdW put its value against pure Mo from 1.47 to 1.68 eV, a spread of 12% of r²SCAN's value.", "in r²SCAN": {"guest's nearest atoms' distances, Å": {"Mo": [2.5, 2.5, 3.02, 3.02, 3.03, 3.03, 3.04, 3.04, 3.04, 3.04], "Al": [2.77, 2.77, 2.78, 2.78]}, "guest's Bader charge, e": -0.7, "guest's Bader volume, Å³": 17.3, "guest's moment, μB": 0.0, "relaxation volume, Å³": 1.1, "those distances in the perfect crystal, Å": {"Mo": [2.47, 2.47, 3.03, 3.03, 3.03, 3.03, 3.03, 3.03, 3.03, 3.03], "Al": [2.77, 2.77, 2.77, 2.77]}, "guest's distance from the site, Å": 0.01, "largest move of a host atom, Å": 0.03, "strain energy of the fixed cell, eV": 0.0, "atoms around the guest (x y z from it, Å)": "Mo -2.50 -0.01 0.01; Mo 2.50 -0.01 0.01; Al -1.24 -0.01 -2.47; Al 1.24 2.47 0.01; Al 1.24 -2.49 0.01; Al -1.24 -0.01 2.49; Mo 1.24 1.24 -2.46; Mo -1.24 2.46 -1.24; Mo 1.24 -1.26 -2.46; Mo -1.24 2.46 1.26; Mo -1.24 -2.48 -1.24; Mo 1.24 1.24 2.48; Mo -1.25 -2.48 1.26; Mo 1.25 -1.25 2.48"}}, "on the Al site": {"solution energy, eV": {"against pure Al": {"r²SCAN": 0.31, "PBEsol": 0.08, "RPBE": 0.32, "optB86b-vdW": 0.22}, "Mo-rich": {"r²SCAN": -0.72, "PBEsol": -0.88, "RPBE": -0.6, "optB86b-vdW": -0.69}, "Al-rich": {"r²SCAN": 0.31, "PBEsol": 0.08, "RPBE": 0.32, "optB86b-vdW": 0.22}}, "agreement": "r²SCAN, PBEsol, RPBE and optB86b-vdW put its value against pure Al from 0.08 to 0.32 eV, a spread of 77% of r²SCAN's value.", "in r²SCAN": {"guest's nearest atoms' distances, Å": {"Mo": [2.76, 2.76, 2.76, 2.76, 2.76, 2.76, 2.77, 2.77, 2.77, 2.77, 2.77, 2.77]}, "guest's Bader charge, e": -0.67, "guest's Bader volume, Å³": 15.6, "guest's moment, μB": 0.0, "relaxation volume, Å³": -0.4, "those distances in the perfect crystal, Å": {"Mo": [2.77, 2.77, 2.77, 2.77, 2.77, 2.77, 2.77, 2.77, 2.77, 2.77, 2.77, 2.77]}, "guest's distance from the site, Å": 0.0, "largest move of a host atom, Å": 0.0, "strain energy of the fixed cell, eV": 0.0, "atoms around the guest (x y z from it, Å)": "Mo -2.47 1.24 0.00; Mo -1.24 0.00 2.47; Mo 0.00 2.47 -1.24; Mo 0.00 -2.47 1.24; Mo 1.24 0.00 -2.47; Mo 2.47 -1.24 0.00; Mo 0.00 2.47 1.24; Mo -1.24 0.00 -2.47; Mo 2.47 1.24 0.00; Mo -2.47 -1.24 0.00; Mo 1.24 0.00 2.47; Mo 0.00 -2.47 -1.24"}}}, "compared": {"Mo-rich": {"lowest of these sites": {"r²SCAN": "Al site", "PBEsol": "Al site", "RPBE": "Al site", "optB86b-vdW": "Al site"}, "each route's highest saddle over the guest on its lowest site, eV": {"by Mo vacancies": {"r²SCAN": 7.43, "PBEsol": 7.45, "RPBE": 6.83, "optB86b-vdW": 7.1}}}, "Al-rich": {"lowest of these sites": {"r²SCAN": "Al site", "PBEsol": "Al site", "RPBE": "Al site", "optB86b-vdW": "Al site"}, "each route's highest saddle over the guest on its lowest site, eV": {"by Mo vacancies": {"r²SCAN": 5.72, "PBEsol": 5.86, "RPBE": 5.29, "optB86b-vdW": 5.59}}}}, "notes_on_the_results": {"doubts": ["The route by Mo vacancies has doubts, which its own record lists."]}, "run_times": ["r²SCAN relaxation of the perfect supercell, in our DFT code (128 atoms): 73 s on 16 vCPUs (AMD EPYC).", "r²SCAN single points at the full cutoff, on the fine mesh with a search for lower electronic states, and on the coarse mesh, in our DFT code, 3 runs (128 atoms): 38 to 57 s each on one H100.", "single points in PBEsol, RPBE, optB86b-vdW, in our DFT code, 3 runs (128 atoms): 12 s each on one H100.", "relaxations of a reference crystal or molecule in each functional, in our DFT code, 8 runs (1 to 8 atoms): 5 to 21 s each on 8 vCPUs (AMD EPYC).", "a search for single sites' forms with the learned potential PET-MAD-S 1.6, which only proposes structures, 2 runs (128 atoms): 125 to 126 s each on 4 vCPUs (AMD EPYC).", "r²SCAN relaxations of one site, in our DFT code, 2 runs (128 atoms): 164 to 186 s each on 8 vCPUs (AMD EPYC 9755)."]}